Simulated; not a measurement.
{"material": "amorphous Nb₀.₈Mg₀.₂O₁.₆N₀.₄ on GaN", "family": "amorphous insulators on GaN and silicon carbide", "design": {"channel": "GaN", "host": "Nb", "guest": "Mg", "share": 0.2, "nitrogen": 0.2}, "what": "one periodic stack of amorphous Nb₀.₈Mg₀.₂O₁.₆N₀.₄ and GaN(0001), with two interfaces", "formula": "Ga120Mg7Nb28H18N136O62", "method": "Quenched from the melt with the learned potential PET-MAD, and partly relaxed in r²SCAN with the channel's inner planes held. The barriers use this stack's line-up, HSE06 edges for the channel, and dielectric-dependent PBE0 edges for the vibrating glass. The channel is two mirrored halves, whose backs are capped with hydrogen and face each other across a gap.", "check_against_measurements": {"summary": "Barriers for holes were compared with 18 photoemission values from three groups, mostly of simple oxides on GaN. A change of insulator within one group's values was 0.63 eV off, against 1.03 eV for predicting no change, but among the metal oxides alone it was hardly better than predicting no change. Barriers for electrons failed the same check (1.6 eV off, no better than no change), and oxynitrides, the interface's own dipole and the other properties are unchecked.", "properties": {"barrier for holes": {"bar": "missed, with an error in a change of 0.63 eV, where 0.5 was allowed and predicting no change gives 1.03", "least_change_taken_as_resolved": "0.65 eV"}}, "failed": {"barrier for electrons": "an error in a change of 1.63 eV, against a bar of 0.50 and 1.60 for predicting no change"}}, "known_limit": "Against 12 measured cases on GaN and SiC, ten of this method's conduction edges were within about 0.8 eV, as often high as low. MgO's was about 3 eV too low, and that of an oxide of Al and Ti 1.5 eV too high. So a change in the barrier for electrons between insulators was no better than predicting none.", "caveats": ["By our own rule, a cell is partly crystallised if its cations' strongest Bragg peak is over half a perfect crystal's. Glassy ones have 0.15 to 0.4 of it, and some lie between.", "The hybrid's gaps of these glasses can miss those of real films by about 2 eV either way. Silica's is 9.9 eV against a measured 8.9 (Afanas'ev and Stesmans, 2000), and MgO's barriers on GaN are 2.3 eV for holes and 0.1 for electrons, against a measured 1.2 and 2.8 (Supardan and colleagues, 2019)."], "quench_ps": 13.8, "partly_crystallised": false, "strongest_bragg_peak_of_the_cations": 0.318, "barriers_ev": {"electrons": 1.034, "holes": -0.173}, "r2scan_gap_at_one_k_point_ev": 1.49, "largest_force_left_ev_angstrom": 0.061, "structure_from_learned_potential": {"lattice_angstrom": [[9.567, 5.524, 0.0], [-9.567, 5.524, 0.0], [0.0, 0.0, 46.117]], "sites_fractional": [["Ga", 0.9947, 0.493, 0.6108], ["Ga", 0.166, 0.8345, 0.609], ["Ga", 0.0052, 0.9982, 0.6085], ["Ga", 0.1666, 0.3295, 0.6089], ["Ga", 0.3345, 0.6664, 0.6018], ["Ga", 0.3352, 0.1662, 0.6077], ["Ga", 0.5028, 0.4969, 0.6106], ["Ga", 0.6737, 0.8367, 0.6114], ["Ga", 0.4971, 0.9974, 0.6076], ["Ga", 0.667, 0.3342, 0.6085], ["Ga", 0.835, 0.6636, 0.61], ["Ga", 0.8372, 0.1687, 0.6013], ["N", 0.1646, 0.6636, 0.596], ["N", 0.3324, 0.9979, 0.5935], ["N", 0.1678, 0.1649, 0.5934], ["N", 0.3358, 0.4989, 0.5957], ["N", 0.5055, 0.8324, 0.5949], ["N", 0.5013, 0.3338, 0.5938], ["N", 0.6672, 0.6676, 0.5967], ["N", 0.8374, 0.0003, 0.5948], ["N", 0.6667, 0.1646, 0.5951], ["N", 0.8333, 0.4976, 0.5942], ["N", 0.9993, 0.8304, 0.594], ["N", 0.0039, 0.3343, 0.5933], ["Ga", 0.1643, 0.6664, 0.5521], ["Ga", 0.3322, 0.9999, 0.5518], ["Ga", 0.1667, 0.1659, 0.5519], ["Ga", 0.3341, 0.4979, 0.5519], ["Ga", 0.5027, 0.8346, 0.5517], ["Ga", 0.4999, 0.3334, 0.5521], ["Ga", 0.667, 0.6665, 0.5534], ["Ga", 0.8343, 0.9983, 0.5516], ["Ga", 0.6653, 0.1671, 0.5515], ["Ga", 0.8333, 0.5001, 0.5525], ["Ga", 0.9996, 0.8327, 0.5522], ["Ga", 0.0023, 0.3354, 0.5512], ["N", 0.0, 0.5, 0.5382], ["N", 0.1667, 0.8333, 0.5382], ["N", 0.0, 0.0, 0.5382], ["N", 0.1667, 0.3333, 0.5382], ["N", 0.3333, 0.6667, 0.5382], ["N", 0.3333, 0.1667, 0.5382], ["N", 0.5, 0.5, 0.5382], ["N", 0.6667, 0.8333, 0.5382], ["N", 0.5, 0.0, 0.5382], ["N", 0.6667, 0.3333, 0.5382], ["N", 0.8333, 0.6667, 0.5382], ["N", 0.8333, 0.1667, 0.5382], ["Ga", 0.0, 0.5, 0.4958], ["Ga", 0.1667, 0.8333, 0.4958], ["Ga", 0.0, 0.0, 0.4958], ["Ga", 0.1667, 0.3333, 0.4958], ["Ga", 0.3333, 0.6667, 0.4958], ["Ga", 0.3333, 0.1667, 0.4958], ["Ga", 0.5, 0.5, 0.4958], ["Ga", 0.6667, 0.8333, 0.4958], ["Ga", 0.5, 0.0, 0.4958], ["Ga", 0.6667, 0.3333, 0.4958], ["Ga", 0.8333, 0.6667, 0.4958], ["Ga", 0.8333, 0.1667, 0.4958], ["N", 0.1667, 0.6667, 0.4819], ["N", 0.3333, 1.0, 0.4819], ["N", 0.1667, 0.1667, 0.4819], ["N", 0.3333, 0.5, 0.4819], ["N", 0.5, 0.8333, 0.4819], ["N", 0.5, 0.3333, 0.4819], ["N", 0.6667, 0.6667, 0.4819], ["N", 0.8333, 1.0, 0.4819], ["N", 0.6667, 0.1667, 0.4819], ["N", 0.8333, 0.5, 0.4819], ["N", 0.0, 0.8333, 0.4819], ["N", 1.0, 0.3333, 0.4819], ["Ga", 0.1667, 0.6667, 0.4395], ["Ga", 0.3333, 1.0, 0.4395], ["Ga", 0.1667, 0.1667, 0.4395], ["Ga", 0.3333, 0.5, 0.4395], ["Ga", 0.5, 0.8333, 0.4395], ["Ga", 0.5, 0.3333, 0.4395], ["Ga", 0.6667, 0.6667, 0.4395], ["Ga", 0.8333, 1.0, 0.4395], ["Ga", 0.6667, 0.1667, 0.4395], ["Ga", 0.8333, 0.5, 0.4395], ["Ga", 0.0, 0.8333, 0.4395], ["Ga", 1.0, 0.3333, 0.4395], ["N", 0.0, 0.5, 0.4256], ["N", 0.1667, 0.8333, 0.4256], ["N", 0.0, 0.0, 0.4256], ["N", 0.1667, 0.3333, 0.4256], ["N", 0.3333, 0.6667, 0.4256], ["N", 0.3333, 0.1667, 0.4256], ["N", 0.5, 0.5, 0.4256], ["N", 0.6667, 0.8333, 0.4256], ["N", 0.5, 0.0, 0.4256], ["N", 0.6667, 0.3333, 0.4256], ["N", 0.8333, 0.6667, 0.4256], ["N", 0.8333, 0.1667, 0.4256], ["Ga", 0.0, 0.5, 0.3831], ["Ga", 0.1667, 0.8333, 0.3831], ["Ga", 0.0, 0.0, 0.3831], ["Ga", 0.1667, 0.3333, 0.3831], ["Ga", 0.3333, 0.6667, 0.3831], ["Ga", 0.3333, 0.1667, 0.3831], ["Ga", 0.5, 0.5, 0.3831], ["Ga", 0.6667, 0.8333, 0.3831], ["Ga", 0.5, 0.0, 0.3831], ["Ga", 0.6667, 0.3333, 0.3831], ["Ga", 0.8333, 0.6667, 0.3831], ["Ga", 0.8333, 0.1667, 0.3831], ["N", 0.1667, 0.6667, 0.3693], ["N", 0.3333, 1.0, 0.3693], ["N", 0.1667, 0.1667, 0.3693], ["N", 0.3333, 0.5, 0.3693], ["N", 0.5, 0.8333, 0.3693], ["N", 0.5, 0.3333, 0.3693], ["N", 0.6667, 0.6667, 0.3693], ["N", 0.8333, 1.0, 0.3693], ["N", 0.6667, 0.1667, 0.3693], ["N", 0.8333, 0.5, 0.3693], ["N", 0.0, 0.8333, 0.3693], ["N", 1.0, 0.3333, 0.3693], ["H", 0.3333, 1.0, 0.3471], ["H", 0.1667, 0.1667, 0.3471], ["H", 0.3333, 0.5, 0.3471], ["H", 0.5, 0.8333, 0.3471], ["H", 0.6667, 0.6667, 0.3471], ["H", 0.6667, 0.1667, 0.3471], ["H", 0.8333, 0.5, 0.3471], ["H", 0.0, 0.8333, 0.3471], ["H", 1.0, 0.3333, 0.3471], ["Ga", 0.0012, 0.5013, 0.0002], ["Ga", 0.17, 0.8384, 0.0069], ["Ga", 0.0038, 0.0096, 0.9996], ["Ga", 0.1676, 0.3388, 0.9987], ["Ga", 0.3432, 0.6747, 0.9992], ["Ga", 0.3355, 0.1774, 0.999], ["Ga", 0.5068, 0.5075, 0.9979], ["Ga", 0.6723, 0.8382, 0.001], ["Ga", 0.5068, 0.0046, 0.9983], ["Ga", 0.6671, 0.3359, 0.001], ["Ga", 0.8343, 0.6697, 0.0017], ["Ga", 0.8331, 0.1708, 0.0019], ["N", 0.1717, 0.671, 0.013], ["N", 0.3384, 0.0077, 0.0119], ["N", 0.1689, 0.1735, 0.0141], ["N", 0.3367, 0.5046, 0.0124], ["N", 0.5053, 0.8398, 0.0141], ["N", 0.5007, 0.3402, 0.0138], ["N", 0.6686, 0.6705, 0.0148], ["N", 0.837, 0.005, 0.0146], ["N", 0.6656, 0.1679, 0.0152], ["N", 0.8364, 0.5036, 0.0141], ["N", 0.0033, 0.8399, 0.0136], ["N", 0.0029, 0.3371, 0.0148], ["Ga", 0.1675, 0.6652, 0.0567], ["Ga", 0.3368, 0.0036, 0.0564], ["Ga", 0.1669, 0.168, 0.0561], ["Ga", 0.334, 0.4999, 0.0554], ["Ga", 0.5011, 0.8345, 0.0562], ["Ga", 0.5001, 0.3349, 0.056], ["Ga", 0.6657, 0.6665, 0.0566], ["Ga", 0.8338, 0.0006, 0.0566], ["Ga", 0.6666, 0.1665, 0.0567], ["Ga", 0.8335, 0.4997, 0.0564], ["Ga", 0.9988, 0.8345, 0.057], ["Ga", 0.0009, 0.3333, 0.0565], ["N", 0.0, 0.5, 0.0702], ["N", 0.1667, 0.8333, 0.0702], ["N", 0.0, 0.0, 0.0702], ["N", 0.1667, 0.3333, 0.0702], ["N", 0.3333, 0.6667, 0.0702], ["N", 0.3333, 0.1667, 0.0702], ["N", 0.5, 0.5, 0.0702], ["N", 0.6667, 0.8333, 0.0702], ["N", 0.5, 0.0, 0.0702], ["N", 0.6667, 0.3333, 0.0702], ["N", 0.8333, 0.6667, 0.0702], ["N", 0.8333, 0.1667, 0.0702], ["Ga", 0.0, 0.5, 0.1126], ["Ga", 0.1667, 0.8333, 0.1126], ["Ga", 0.0, 0.0, 0.1126], ["Ga", 0.1667, 0.3333, 0.1126], ["Ga", 0.3333, 0.6667, 0.1126], ["Ga", 0.3333, 0.1667, 0.1126], ["Ga", 0.5, 0.5, 0.1126], ["Ga", 0.6667, 0.8333, 0.1126], ["Ga", 0.5, 0.0, 0.1126], ["Ga", 0.6667, 0.3333, 0.1126], ["Ga", 0.8333, 0.6667, 0.1126], ["Ga", 0.8333, 0.1667, 0.1126], ["N", 0.1667, 0.6667, 0.1265], ["N", 0.3333, 1.0, 0.1265], ["N", 0.1667, 0.1667, 0.1265], ["N", 0.3333, 0.5, 0.1265], ["N", 0.5, 0.8333, 0.1265], ["N", 0.5, 0.3333, 0.1265], ["N", 0.6667, 0.6667, 0.1265], ["N", 0.8333, 1.0, 0.1265], ["N", 0.6667, 0.1667, 0.1265], ["N", 0.8333, 0.5, 0.1265], ["N", 0.0, 0.8333, 0.1265], ["N", 1.0, 0.3333, 0.1265], ["Ga", 0.1667, 0.6667, 0.169], ["Ga", 0.3333, 1.0, 0.169], ["Ga", 0.1667, 0.1667, 0.169], ["Ga", 0.3333, 0.5, 0.169], ["Ga", 0.5, 0.8333, 0.169], ["Ga", 0.5, 0.3333, 0.169], ["Ga", 0.6667, 0.6667, 0.169], ["Ga", 0.8333, 1.0, 0.169], ["Ga", 0.6667, 0.1667, 0.169], ["Ga", 0.8333, 0.5, 0.169], ["Ga", 0.0, 0.8333, 0.169], ["Ga", 1.0, 0.3333, 0.169], ["N", 0.0, 0.5, 0.1828], ["N", 0.1667, 0.8333, 0.1828], ["N", 0.0, 0.0, 0.1828], ["N", 0.1667, 0.3333, 0.1828], ["N", 0.3333, 0.6667, 0.1828], ["N", 0.3333, 0.1667, 0.1828], ["N", 0.5, 0.5, 0.1828], ["N", 0.6667, 0.8333, 0.1828], ["N", 0.5, 0.0, 0.1828], ["N", 0.6667, 0.3333, 0.1828], ["N", 0.8333, 0.6667, 0.1828], ["N", 0.8333, 0.1667, 0.1828], ["Ga", 0.0, 0.5, 0.2253], ["Ga", 0.1667, 0.8333, 0.2253], ["Ga", 0.0, 0.0, 0.2253], ["Ga", 0.1667, 0.3333, 0.2253], ["Ga", 0.3333, 0.6667, 0.2253], ["Ga", 0.3333, 0.1667, 0.2253], ["Ga", 0.5, 0.5, 0.2253], ["Ga", 0.6667, 0.8333, 0.2253], ["Ga", 0.5, 0.0, 0.2253], ["Ga", 0.6667, 0.3333, 0.2253], ["Ga", 0.8333, 0.6667, 0.2253], ["Ga", 0.8333, 0.1667, 0.2253], ["N", 0.1667, 0.6667, 0.2392], ["N", 0.3333, 1.0, 0.2392], ["N", 0.1667, 0.1667, 0.2392], ["N", 0.3333, 0.5, 0.2392], ["N", 0.5, 0.8333, 0.2392], ["N", 0.5, 0.3333, 0.2392], ["N", 0.6667, 0.6667, 0.2392], ["N", 0.8333, 1.0, 0.2392], ["N", 0.6667, 0.1667, 0.2392], ["N", 0.8333, 0.5, 0.2392], ["N", 0.0, 0.8333, 0.2392], ["N", 1.0, 0.3333, 0.2392], ["H", 0.3333, 1.0, 0.2613], ["H", 0.1667, 0.1667, 0.2613], ["H", 0.3333, 0.5, 0.2613], ["H", 0.5, 0.8333, 0.2613], ["H", 0.6667, 0.6667, 0.2613], ["H", 0.6667, 0.1667, 0.2613], ["H", 0.8333, 0.5, 0.2613], ["H", 0.0, 0.8333, 0.2613], ["H", 1.0, 0.3333, 0.2613], ["O", 0.32, 0.6439, 0.9074], ["O", 0.035, 0.7499, 0.798], ["N", 0.3328, 0.8259, 0.6998], ["Nb", 0.1797, 0.1817, 0.9318], ["O", 0.4778, 0.133, 0.6929], ["O", 0.6457, 0.3835, 0.7016], ["O", 0.8249, 0.3281, 0.9145], ["Nb", 0.5005, 0.3251, 0.6722], ["N", 0.3765, 0.2387, 0.855], ["O", 0.2137, 0.5103, 0.8607], ["N", 0.6365, 0.2939, 0.962], ["O", 0.778, 0.1572, 0.8374], ["Nb", 0.1789, 0.1893, 0.7948], ["O", 0.3907, 0.3359, 0.7932], ["O", 0.3818, 0.699, 0.9599], ["O", 0.6019, 0.561, 0.8112], ["O", 0.1993, 0.3441, 0.8221], ["N", 0.8628, 0.6639, 0.6498], ["O", 0.9619, 0.4407, 0.6478], ["Nb", 0.3391, 0.9572, 0.6744], ["O", 0.0078, 0.035, 0.96], ["Nb", 0.5743, 0.9677, 0.8359], ["Nb", 0.8675, 0.535, 0.8847], ["O", 0.5039, 0.4707, 0.6506], ["N", 0.1663, 0.1846, 0.7546], ["Nb", 0.256, 0.1103, 0.7319], ["Mg", 0.7179, 0.0005, 0.7617], ["O", 0.4994, 0.1764, 0.9099], ["O", 0.9731, 0.9411, 0.8493], ["Mg", 0.027, 0.8846, 0.8842], ["Nb", 0.5495, 0.3782, 0.8294], ["O", 0.7063, 0.9114, 0.8506], ["Nb", 0.7261, 0.7497, 0.74], ["O", 0.7697, 0.8567, 0.7718], ["Nb", 0.4806, 0.8282, 0.9279], ["O", 0.403, 0.1321, 0.7522], ["Nb", 0.7882, 0.9722, 0.6858], ["O", 0.1239, 0.9132, 0.7474], ["Nb", 0.1721, 0.1631, 0.6678], ["O", 0.9228, 0.4307, 0.8601], ["O", 0.5156, 0.9916, 0.9577], ["O", 0.1904, 0.0563, 0.9047], ["Nb", 0.9163, 0.0635, 0.8425], ["O", 0.0691, 0.6287, 0.8971], ["Nb", 0.1712, 0.6535, 0.7107], ["O", 0.375, 0.8819, 0.905], ["Nb", 0.8147, 0.3373, 0.827], ["O", 0.1636, 0.3509, 0.9578], ["O", 0.1657, 0.8404, 0.6492], ["Nb", 0.0221, 0.7322, 0.7582], ["O", 0.0125, 0.4863, 0.9609], ["O", 0.6708, 0.1463, 0.7464], ["O", 0.6099, 0.9903, 0.796], ["Mg", 0.5276, 0.1122, 0.78], ["O", 0.6949, 0.0815, 0.6859], ["O", 0.9105, 0.6926, 0.8677], ["O", 0.3757, 0.9452, 0.8095], ["Nb", 0.6409, 0.1823, 0.9355], ["Nb", 0.7016, 0.664, 0.9338], ["Mg", 0.3538, 0.52, 0.9358], ["O", 0.8247, 0.677, 0.9625], ["O", 0.7016, 0.8488, 0.9611], ["Nb", 0.3727, 0.0936, 0.8783], ["N", 0.1535, 0.2984, 0.6484], ["O", 0.1697, 0.5021, 0.6966], ["O", 0.0231, 0.9853, 0.6486], ["O", 0.1777, 0.6817, 0.8346], ["Nb", 0.9859, 0.7972, 0.675], ["N", 0.6269, 0.291, 0.8072], ["Nb", 0.4621, 0.532, 0.7832], ["O", 0.9793, 0.1118, 0.8038], ["Nb", 0.9632, 0.3244, 0.9391], ["N", 0.2214, 0.8985, 0.8641], ["O", 0.861, 0.3449, 0.7008], ["N", 0.827, 0.1823, 0.9607], ["O", 0.1789, 0.9925, 0.6944], ["O", 0.4423, 0.7941, 0.854], ["Mg", 0.0201, 0.3425, 0.6762], ["O", 0.9901, 0.1705, 0.9184], ["O", 0.0506, 0.2051, 0.864], ["O", 0.8343, 0.6558, 0.7482], ["Mg", 0.5658, 0.7158, 0.8677], ["O", 0.7002, 0.4294, 0.8554], ["Nb", 0.2453, 0.7094, 0.8782], ["O", 0.4581, 0.958, 0.6456], ["O", 0.3029, 0.1893, 0.9601], ["O", 0.6487, 0.3283, 0.6481], ["N", 0.5439, 0.6024, 0.7466], ["O", 0.5623, 0.7089, 0.9127], ["Nb", 0.1988, 0.8728, 0.823], ["O", 0.4598, 0.5111, 0.86], ["O", 0.1308, 0.6447, 0.7519], ["N", 0.0105, 0.6709, 0.7001], ["Nb", 0.8363, 0.9866, 0.9329], ["O", 0.6948, 0.9046, 0.7229], ["N", 0.9755, 0.4127, 0.8035], ["Nb", 0.2778, 0.3684, 0.8667], ["O", 0.5174, 0.077, 0.8577], ["O", 0.9653, 0.1311, 0.6883], ["Mg", 0.8433, 0.4844, 0.6735], ["O", 0.7252, 0.5392, 0.9107], ["O", 0.6679, 0.9871, 0.916], ["Nb", 0.6784, 0.2152, 0.7091], ["O", 0.85, 0.8302, 0.6994], ["N", 0.3355, 0.1687, 0.6485], ["O", 0.1924, 0.0375, 0.8076], ["N", 0.8494, 0.8501, 0.913], ["O", 0.3199, 0.2623, 0.6998], ["N", 0.2807, 0.3464, 0.9074], ["Nb", 0.1674, 0.5073, 0.8174], ["O", 0.5276, 0.5407, 0.9579], ["O", 0.7113, 0.8831, 0.6501], ["N", 0.3231, 0.5803, 0.7914]]}, "structure_after_r2scan": {"lattice_angstrom": [[9.567, 5.524, 0.0], [-9.567, 5.524, 0.0], [0.0, 0.0, 46.117]], "sites_fractional": [["Ga", 0.9915, 0.4895, 0.6106], ["Ga", 0.1633, 0.8326, 0.6089], ["Ga", 0.0019, 0.9951, 0.6083], ["Ga", 0.1632, 0.3268, 0.6094], ["Ga", 0.3327, 0.6651, 0.6027], ["Ga", 0.3323, 0.1642, 0.6078], ["Ga", 0.5002, 0.4946, 0.611], ["Ga", 0.6706, 0.8342, 0.611], ["Ga", 0.4939, 0.9944, 0.6081], ["Ga", 0.6638, 0.3316, 0.6094], ["Ga", 0.8322, 0.6612, 0.6099], ["Ga", 0.8354, 0.1678, 0.6025], ["N", 0.1624, 0.6616, 0.596], ["N", 0.3301, 0.9961, 0.5935], ["N", 0.165, 0.1627, 0.5934], ["N", 0.3334, 0.4969, 0.5959], ["N", 0.5031, 0.8307, 0.5947], ["N", 0.4991, 0.332, 0.594], ["N", 0.6643, 0.6651, 0.5965], ["N", 0.835, 0.999, 0.5949], ["N", 0.6639, 0.1623, 0.5954], ["N", 0.8302, 0.4948, 0.5942], ["N", 0.9968, 0.828, 0.5938], ["N", 0.002, 0.3322, 0.5931], ["Ga", 0.1641, 0.6661, 0.5524], ["Ga", 0.3321, 0.9998, 0.552], ["Ga", 0.1665, 0.1658, 0.5521], ["Ga", 0.3339, 0.4977, 0.5524], ["Ga", 0.5022, 0.8343, 0.5519], ["Ga", 0.4999, 0.3333, 0.5524], ["Ga", 0.6665, 0.666, 0.5535], ["Ga", 0.8341, 0.9987, 0.552], ["Ga", 0.6651, 0.167, 0.552], ["Ga", 0.8327, 0.4996, 0.5527], ["Ga", 0.9993, 0.8324, 0.5523], ["Ga", 0.0018, 0.3348, 0.5514], ["N", 0.0, 0.5, 0.5382], ["N", 0.1667, 0.8333, 0.5382], ["N", 0.0, 0.0, 0.5382], ["N", 0.1667, 0.3333, 0.5382], ["N", 0.3333, 0.6667, 0.5382], ["N", 0.3333, 0.1667, 0.5382], ["N", 0.5, 0.5, 0.5382], ["N", 0.6667, 0.8333, 0.5382], ["N", 0.5, 0.0, 0.5382], ["N", 0.6667, 0.3333, 0.5382], ["N", 0.8333, 0.6667, 0.5382], ["N", 0.8333, 0.1667, 0.5382], ["Ga", 0.0, 0.5, 0.4958], ["Ga", 0.1667, 0.8333, 0.4958], ["Ga", 0.0, 0.0, 0.4958], ["Ga", 0.1667, 0.3333, 0.4958], ["Ga", 0.3333, 0.6667, 0.4958], ["Ga", 0.3333, 0.1667, 0.4958], ["Ga", 0.5, 0.5, 0.4958], ["Ga", 0.6667, 0.8333, 0.4958], ["Ga", 0.5, 0.0, 0.4958], ["Ga", 0.6667, 0.3333, 0.4958], ["Ga", 0.8333, 0.6667, 0.4958], ["Ga", 0.8333, 0.1667, 0.4958], ["N", 0.1667, 0.6667, 0.4819], ["N", 0.3333, 1.0, 0.4819], ["N", 0.1667, 0.1667, 0.4819], ["N", 0.3333, 0.5, 0.4819], ["N", 0.5, 0.8333, 0.4819], ["N", 0.5, 0.3333, 0.4819], ["N", 0.6667, 0.6667, 0.4819], ["N", 0.8333, 1.0, 0.4819], ["N", 0.6667, 0.1667, 0.4819], ["N", 0.8333, 0.5, 0.4819], ["N", 0.0, 0.8333, 0.4819], ["N", 1.0, 0.3333, 0.4819], ["Ga", 0.1667, 0.6667, 0.4395], ["Ga", 0.3333, 1.0, 0.4395], ["Ga", 0.1667, 0.1667, 0.4395], ["Ga", 0.3333, 0.5, 0.4395], ["Ga", 0.5, 0.8333, 0.4395], ["Ga", 0.5, 0.3333, 0.4395], ["Ga", 0.6667, 0.6667, 0.4395], ["Ga", 0.8333, 1.0, 0.4395], ["Ga", 0.6667, 0.1667, 0.4395], ["Ga", 0.8333, 0.5, 0.4395], ["Ga", 0.0, 0.8333, 0.4395], ["Ga", 1.0, 0.3333, 0.4395], ["N", 0.0, 0.5, 0.4256], ["N", 0.1667, 0.8333, 0.4256], ["N", 0.0, 0.0, 0.4256], ["N", 0.1667, 0.3333, 0.4256], ["N", 0.3333, 0.6667, 0.4256], ["N", 0.3333, 0.1667, 0.4256], ["N", 0.5, 0.5, 0.4256], ["N", 0.6667, 0.8333, 0.4256], ["N", 0.5, 0.0, 0.4256], ["N", 0.6667, 0.3333, 0.4256], ["N", 0.8333, 0.6667, 0.4256], ["N", 0.8333, 0.1667, 0.4256], ["Ga", 0.0, 0.5, 0.3831], ["Ga", 0.1667, 0.8333, 0.3831], ["Ga", 0.0, 0.0, 0.3831], ["Ga", 0.1667, 0.3333, 0.3831], ["Ga", 0.3333, 0.6667, 0.3831], ["Ga", 0.3333, 0.1667, 0.3831], ["Ga", 0.5, 0.5, 0.3831], ["Ga", 0.6667, 0.8333, 0.3831], ["Ga", 0.5, 0.0, 0.3831], ["Ga", 0.6667, 0.3333, 0.3831], ["Ga", 0.8333, 0.6667, 0.3831], ["Ga", 0.8333, 0.1667, 0.3831], ["N", 0.1667, 0.6667, 0.3693], ["N", 0.3333, 1.0, 0.3693], ["N", 0.1667, 0.1667, 0.3693], ["N", 0.3333, 0.5, 0.3693], ["N", 0.5, 0.8333, 0.3693], ["N", 0.5, 0.3333, 0.3693], ["N", 0.6667, 0.6667, 0.3693], ["N", 0.8333, 1.0, 0.3693], ["N", 0.6667, 0.1667, 0.3693], ["N", 0.8333, 0.5, 0.3693], ["N", 0.0, 0.8333, 0.3693], ["N", 1.0, 0.3333, 0.3693], ["H", 0.3333, 1.0, 0.3471], ["H", 0.1667, 0.1667, 0.3471], ["H", 0.3333, 0.5, 0.3471], ["H", 0.5, 0.8333, 0.3471], ["H", 0.6667, 0.6667, 0.3471], ["H", 0.6667, 0.1667, 0.3471], ["H", 0.8333, 0.5, 0.3471], ["H", 0.0, 0.8333, 0.3471], ["H", 1.0, 0.3333, 0.3471], ["Ga", 0.0001, 0.4996, 0.9998], ["Ga", 0.169, 0.8374, 0.0063], ["Ga", 0.0027, 0.0084, 0.9993], ["Ga", 0.1661, 0.3372, 0.9985], ["Ga", 0.3422, 0.6733, 0.9993], ["Ga", 0.3342, 0.176, 0.9988], ["Ga", 0.5055, 0.5066, 0.9977], ["Ga", 0.6716, 0.8369, 0.0009], ["Ga", 0.5059, 0.0029, 0.9981], ["Ga", 0.6657, 0.3343, 0.0004], ["Ga", 0.833, 0.6682, 0.0014], ["Ga", 0.8317, 0.1692, 0.0015], ["N", 0.1706, 0.6698, 0.0129], ["N", 0.3376, 0.0065, 0.012], ["N", 0.1678, 0.1722, 0.0141], ["N", 0.3356, 0.5032, 0.0125], ["N", 0.5047, 0.8385, 0.0141], ["N", 0.4999, 0.339, 0.0136], ["N", 0.6678, 0.6693, 0.0148], ["N", 0.8363, 0.0038, 0.0146], ["N", 0.6647, 0.1666, 0.0151], ["N", 0.8354, 0.5021, 0.0139], ["N", 0.0023, 0.8388, 0.0135], ["N", 0.0015, 0.3356, 0.0147], ["Ga", 0.1673, 0.6651, 0.0565], ["Ga", 0.3366, 0.0035, 0.0561], ["Ga", 0.1667, 0.168, 0.0559], ["Ga", 0.3338, 0.4996, 0.0552], ["Ga", 0.5011, 0.8345, 0.0561], ["Ga", 0.5, 0.3349, 0.0557], ["Ga", 0.6655, 0.6663, 0.0564], ["Ga", 0.8336, 0.0006, 0.0564], ["Ga", 0.6664, 0.1664, 0.0565], ["Ga", 0.8332, 0.4995, 0.0561], ["Ga", 0.9986, 0.8344, 0.0567], ["Ga", 0.0006, 0.333, 0.0563], ["N", 0.0, 0.5, 0.0702], ["N", 0.1667, 0.8333, 0.0702], ["N", 0.0, 0.0, 0.0702], ["N", 0.1667, 0.3333, 0.0702], ["N", 0.3333, 0.6667, 0.0702], ["N", 0.3333, 0.1667, 0.0702], ["N", 0.5, 0.5, 0.0702], ["N", 0.6667, 0.8333, 0.0702], ["N", 0.5, 0.0, 0.0702], ["N", 0.6667, 0.3333, 0.0702], ["N", 0.8333, 0.6667, 0.0702], ["N", 0.8333, 0.1667, 0.0702], ["Ga", 0.0, 0.5, 0.1126], ["Ga", 0.1667, 0.8333, 0.1126], ["Ga", 0.0, 0.0, 0.1126], ["Ga", 0.1667, 0.3333, 0.1126], ["Ga", 0.3333, 0.6667, 0.1126], ["Ga", 0.3333, 0.1667, 0.1126], ["Ga", 0.5, 0.5, 0.1126], ["Ga", 0.6667, 0.8333, 0.1126], ["Ga", 0.5, 0.0, 0.1126], ["Ga", 0.6667, 0.3333, 0.1126], ["Ga", 0.8333, 0.6667, 0.1126], ["Ga", 0.8333, 0.1667, 0.1126], ["N", 0.1667, 0.6667, 0.1265], ["N", 0.3333, 1.0, 0.1265], ["N", 0.1667, 0.1667, 0.1265], ["N", 0.3333, 0.5, 0.1265], ["N", 0.5, 0.8333, 0.1265], ["N", 0.5, 0.3333, 0.1265], ["N", 0.6667, 0.6667, 0.1265], ["N", 0.8333, 1.0, 0.1265], ["N", 0.6667, 0.1667, 0.1265], ["N", 0.8333, 0.5, 0.1265], ["N", 0.0, 0.8333, 0.1265], ["N", 1.0, 0.3333, 0.1265], ["Ga", 0.1667, 0.6667, 0.169], ["Ga", 0.3333, 1.0, 0.169], ["Ga", 0.1667, 0.1667, 0.169], ["Ga", 0.3333, 0.5, 0.169], ["Ga", 0.5, 0.8333, 0.169], ["Ga", 0.5, 0.3333, 0.169], ["Ga", 0.6667, 0.6667, 0.169], ["Ga", 0.8333, 1.0, 0.169], ["Ga", 0.6667, 0.1667, 0.169], ["Ga", 0.8333, 0.5, 0.169], ["Ga", 0.0, 0.8333, 0.169], ["Ga", 1.0, 0.3333, 0.169], ["N", 0.0, 0.5, 0.1828], ["N", 0.1667, 0.8333, 0.1828], ["N", 0.0, 0.0, 0.1828], ["N", 0.1667, 0.3333, 0.1828], ["N", 0.3333, 0.6667, 0.1828], ["N", 0.3333, 0.1667, 0.1828], ["N", 0.5, 0.5, 0.1828], ["N", 0.6667, 0.8333, 0.1828], ["N", 0.5, 0.0, 0.1828], ["N", 0.6667, 0.3333, 0.1828], ["N", 0.8333, 0.6667, 0.1828], ["N", 0.8333, 0.1667, 0.1828], ["Ga", 0.0, 0.5, 0.2253], ["Ga", 0.1667, 0.8333, 0.2253], ["Ga", 0.0, 0.0, 0.2253], ["Ga", 0.1667, 0.3333, 0.2253], ["Ga", 0.3333, 0.6667, 0.2253], ["Ga", 0.3333, 0.1667, 0.2253], ["Ga", 0.5, 0.5, 0.2253], ["Ga", 0.6667, 0.8333, 0.2253], ["Ga", 0.5, 0.0, 0.2253], ["Ga", 0.6667, 0.3333, 0.2253], ["Ga", 0.8333, 0.6667, 0.2253], ["Ga", 0.8333, 0.1667, 0.2253], ["N", 0.1667, 0.6667, 0.2392], ["N", 0.3333, 1.0, 0.2392], ["N", 0.1667, 0.1667, 0.2392], ["N", 0.3333, 0.5, 0.2392], ["N", 0.5, 0.8333, 0.2392], ["N", 0.5, 0.3333, 0.2392], ["N", 0.6667, 0.6667, 0.2392], ["N", 0.8333, 1.0, 0.2392], ["N", 0.6667, 0.1667, 0.2392], ["N", 0.8333, 0.5, 0.2392], ["N", 0.0, 0.8333, 0.2392], ["N", 1.0, 0.3333, 0.2392], ["H", 0.3333, 1.0, 0.2613], ["H", 0.1667, 0.1667, 0.2613], ["H", 0.3333, 0.5, 0.2613], ["H", 0.5, 0.8333, 0.2613], ["H", 0.6667, 0.6667, 0.2613], ["H", 0.6667, 0.1667, 0.2613], ["H", 0.8333, 0.5, 0.2613], ["H", 0.0, 0.8333, 0.2613], ["H", 1.0, 0.3333, 0.2613], ["O", 0.3156, 0.6393, 0.9076], ["O", 0.0224, 0.7432, 0.7994], ["N", 0.3183, 0.8177, 0.6999], ["Nb", 0.176, 0.176, 0.9319], ["O", 0.4671, 0.1254, 0.6923], ["O", 0.6303, 0.3748, 0.7022], ["O", 0.8187, 0.3186, 0.9142], ["Nb", 0.4891, 0.3197, 0.6732], ["N", 0.3712, 0.2343, 0.8543], ["O", 0.2087, 0.5081, 0.8611], ["N", 0.6353, 0.2891, 0.9618], ["O", 0.7684, 0.151, 0.8368], ["Nb", 0.1689, 0.1832, 0.7953], ["O", 0.3842, 0.3311, 0.7934], ["O", 0.3772, 0.6942, 0.9601], ["O", 0.5942, 0.5567, 0.8115], ["O", 0.1946, 0.3397, 0.8227], ["N", 0.853, 0.658, 0.6496], ["O", 0.9495, 0.4283, 0.6471], ["Nb", 0.3272, 0.9485, 0.6742], ["O", 0.0055, 0.0319, 0.9599], ["Nb", 0.5677, 0.9629, 0.836], ["Nb", 0.8612, 0.5287, 0.8833], ["O", 0.4948, 0.4643, 0.6508], ["N", 0.1576, 0.1779, 0.7548], ["Nb", 0.2429, 0.0993, 0.7323], ["Mg", 0.7048, 0.9899, 0.7616], ["O", 0.4912, 0.1701, 0.91], ["O", 0.9663, 0.938, 0.8498], ["Mg", 0.02, 0.8777, 0.8843], ["Nb", 0.5414, 0.3701, 0.8282], ["O", 0.6993, 0.9074, 0.8512], ["Nb", 0.7173, 0.7418, 0.7399], ["O", 0.7606, 0.8491, 0.7716], ["Nb", 0.4731, 0.8215, 0.9279], ["O", 0.3919, 0.1221, 0.7519], ["Nb", 0.776, 0.9631, 0.6859], ["O", 0.1123, 0.9042, 0.7475], ["Nb", 0.1631, 0.1563, 0.6675], ["O", 0.9174, 0.4217, 0.8603], ["O", 0.5121, 0.9874, 0.9579], ["O", 0.1834, 0.0498, 0.9051], ["Nb", 0.9092, 0.0602, 0.8432], ["O", 0.0637, 0.6242, 0.8968], ["Nb", 0.1579, 0.6446, 0.7113], ["O", 0.3689, 0.8767, 0.9053], ["Nb", 0.8073, 0.3325, 0.8266], ["O", 0.1595, 0.346, 0.958], ["O", 0.1563, 0.835, 0.6487], ["Nb", 0.011, 0.7245, 0.7597], ["O", 0.0068, 0.4799, 0.9607], ["O", 0.6583, 0.1348, 0.7461], ["O", 0.5984, 0.9786, 0.7961], ["Mg", 0.514, 0.1011, 0.7803], ["O", 0.6826, 0.0716, 0.6857], ["O", 0.9083, 0.6874, 0.8663], ["O", 0.3659, 0.9424, 0.8092], ["Nb", 0.6351, 0.1778, 0.9349], ["Nb", 0.7003, 0.6616, 0.9336], ["Mg", 0.3508, 0.5149, 0.9354], ["O", 0.8227, 0.6726, 0.9623], ["O", 0.6996, 0.8453, 0.9613], ["Nb", 0.3666, 0.09, 0.8783], ["N", 0.1421, 0.2912, 0.6487], ["O", 0.1562, 0.4926, 0.6973], ["O", 0.0148, 0.9797, 0.6482], ["O", 0.1725, 0.6781, 0.8347], ["Nb", 0.9741, 0.788, 0.6754], ["N", 0.619, 0.2823, 0.8065], ["Nb", 0.4543, 0.527, 0.7836], ["O", 0.9713, 0.1072, 0.8044], ["Nb", 0.9587, 0.3184, 0.9388], ["N", 0.2144, 0.8935, 0.8647], ["O", 0.8448, 0.3342, 0.7003], ["N", 0.8244, 0.1745, 0.9605], ["O", 0.1662, 0.9846, 0.6943], ["O", 0.4367, 0.7892, 0.8541], ["Mg", 0.0078, 0.3337, 0.6766], ["O", 0.9843, 0.1641, 0.9185], ["O", 0.0445, 0.2032, 0.8642], ["O", 0.8263, 0.649, 0.7481], ["Mg", 0.5609, 0.7135, 0.868], ["O", 0.6976, 0.4259, 0.8539], ["Nb", 0.2386, 0.7042, 0.8781], ["O", 0.4473, 0.9486, 0.6455], ["O", 0.3012, 0.1855, 0.9601], ["O", 0.6409, 0.3232, 0.6487], ["N", 0.5365, 0.594, 0.7468], ["O", 0.5574, 0.7049, 0.9132], ["Nb", 0.1902, 0.8672, 0.8235], ["O", 0.4534, 0.5095, 0.861], ["O", 0.12, 0.639, 0.7523], ["N", 0.9989, 0.66, 0.6993], ["Nb", 0.8298, 0.983, 0.9328], ["O", 0.6828, 0.8952, 0.7226], ["N", 0.9688, 0.4076, 0.8033], ["Nb", 0.2733, 0.3661, 0.8666], ["O", 0.509, 0.0709, 0.8579], ["O", 0.9528, 0.1213, 0.6887], ["Mg", 0.8309, 0.474, 0.6727], ["O", 0.7226, 0.5376, 0.9101], ["O", 0.6624, 0.9832, 0.9161], ["Nb", 0.6639, 0.2032, 0.7091], ["O", 0.839, 0.8216, 0.6991], ["N", 0.3252, 0.1606, 0.6484], ["O", 0.1812, 0.0312, 0.808], ["N", 0.8441, 0.8449, 0.9131], ["O", 0.3099, 0.255, 0.6995], ["N", 0.2734, 0.34, 0.9075], ["Nb", 0.1607, 0.5024, 0.8178], ["O", 0.5237, 0.5374, 0.9579], ["O", 0.7022, 0.876, 0.6498], ["N", 0.3156, 0.5766, 0.7919]]}, "definitions": "The barrier for holes is the channel's valence edge less the insulator's, and that for electrons is the insulator's conduction edge less the channel's. By our own rule, the glass's valence edge passes over one filled level for every 20 anions, which in oxides usually puts it 0.2 to 0.7 eV under the highest, and with nitrogen can put it further. Its conduction edge passes over up to as many empty levels that are spread over fewer than ten atoms.", "run_times": ["r²SCAN and HSE06 on the channel's crystal (4 atoms): 11 s on 16 vCPUs (Intel Xeon).", "melt, quench and vibrations of the glass with PET-MAD, 6 runs (105 atoms): 1,789 to 2,000 s each on 4 vCPUs (AMD EPYC).", "r²SCAN relaxation of the glass in the DFT code, 6 runs (105 atoms): 423 to 779 s each on 16 vCPUs (AMD EPYC, Intel Xeon).", "levels of the glass in the DFT code, once with HSE06 and twice with dielectric-dependent PBE0, 6 runs (105 atoms): 432 to 532 s each on 16 vCPUs (AMD EPYC, Intel Xeon).", "melt and quench of the insulator on the channel with PET-MAD, 10 runs (281 atoms): 1,163 to 2,845 s each on 16 vCPUs (AMD EPYC).", "r²SCAN relaxation of the stack in the DFT code, 10 runs (371 atoms): 392 to 809 s each on 16 vCPUs (AMD EPYC, Intel Xeon)."]}